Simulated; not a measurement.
{"formula": "C12H14N2O2S", "space_group": "P2_1", "property": "orbital make-up of the electronic states", "method": {"name": "r²SCAN+rVV10, with Löwdin's projections of the states", "program": "our DFT code", "known_error": "In our tests on 61 crystals, our DFT code and VASP agreed within 0.05 eV on a centre and 1 point on a share nine times in ten, but another choice of orbitals often changes a share by 10 to 60% of itself, and typically moves a centre by 0.1 eV, or by 0.3 for an early metal's d and 0.7 for a metal's p."}, "notes": ["Our DFT code projects the states on free atoms' orbitals, made orthogonal by Löwdin's method, and our own script averages over energy, so counts and shares are approximate.", "A shell's centre is the mean energy of the middle 80% of its filled states, over all its element's atoms, and its marks are the means around their 10% and 90% points. Its count includes its share of the bonds, so a formally empty shell has one too.", "Energies are from the valence-band top, and states are counted down to −12 eV. A shell may have gaps between its marks, so its centre is a mean and needn't be a level. Weight in a distant band can pull a mark far out, and the centre too.", "The shares of the highest filled and the lowest empty state are means over any states that are degenerate with them. Those within 0.3 eV can differ, since a flatter band nearby can outweigh that state.", "The rest of the states lies in shells that aren't named, such as most elements' outer s, or in no orbital, as between the atoms.", "The remaining notes are on the crystal's structure and ground state.", "In a crystal of molecules, the gap in r²SCAN+rVV10 was typically 35 to 45% narrower than by G₀W₀ in our tests."], "caution": "Some of these results are doubtful; see the notes after them.", "values": {"filled_shells": {"C 2p": {"electrons_per_atom": 2.7, "centre_eV": -4.99, "lower_mark_eV": -9.2, "upper_mark_eV": -1.3}, "H 1s": {"electrons_per_atom": 0.7, "centre_eV": -5.69, "lower_mark_eV": -9.7, "upper_mark_eV": -2.4}, "O 2p": {"electrons_per_atom": 4.6, "centre_eV": -3.76, "lower_mark_eV": -8.3, "upper_mark_eV": -1.0}, "N 2p": {"electrons_per_atom": 3.5, "centre_eV": -5.3, "lower_mark_eV": -10.2, "upper_mark_eV": -0.4}, "S 3p": {"electrons_per_atom": 4.4, "centre_eV": -1.1, "lower_mark_eV": -4.7, "upper_mark_eV": 0.0}}, "shares_within_0.3_eV_of_the_valence_band_top_percent": {"S 3p": 62, "N 2p": 14, "C 2p": 11, "O 2p": 7, "H 1s": 3, "the rest": 2}, "shares_within_0.3_eV_of_the_conduction_band_bottom_percent": {"C 2p": 82, "N 2p": 4, "H 1s": 2, "S 3p": 2, "the rest": 9}, "shares_of_the_highest_filled_state_percent": {"S 3p": 53, "N 2p": 28, "C 2p": 10, "H 1s": 4, "O 2p": 2, "the rest": 2}, "shares_of_the_lowest_empty_state_percent": {"C 2p": 88, "H 1s": 1, "N 2p": 1, "the rest": 10}}, "structure": {"cell": {"a": 6.531, "b": 4.697, "c": 17.979, "beta": 91.39}, "sites": [["C", "2a", 0.0344, 0.0068, 0.4021], ["C", "2a", 0.0601, 0.795, 0.349], ["C", "2a", 0.0842, 0.6528, 0.1295], ["C", "2a", 0.1527, 0.5, 0.0601], ["C", "2a", 0.2012, 0.0985, 0.4452], ["C", "2a", 0.2526, 0.6765, 0.338], ["C", "2a", 0.2791, 0.4425, 0.282], ["C", "2a", 0.2912, 0.7457, 0.1647], ["C", "2a", 0.3941, 0.9814, 0.4343], ["C", "2a", 0.4199, 0.7721, 0.3808], ["C", "2a", 0.4475, 0.9189, 0.8117], ["C", "2a", 0.4374, 0.7451, 0.0977], ["H", "2a", -0.0003, 0.5128, 0.1666], ["H", "2a", 0.0363, 0.4887, 0.0159], ["H", "2a", 0.0702, 0.2184, 0.6841], ["H", "2a", 0.1052, 0.4718, 0.8499], ["H", "2a", 0.1152, 0.6026, 0.5909], ["H", "2a", 0.1289, 0.3538, 0.2666], ["H", "2a", 0.1808, 0.2632, 0.4866], ["H", "2a", 0.2066, 0.2846, 0.0733], ["H", "2a", 0.2785, 0.9515, 0.1925], ["H", "2a", 0.2893, -0.013, 0.9087], ["H", "2a", 0.3731, 0.2716, 0.3057], ["H", "2a", 0.4301, 0.1795, 0.6278], ["H", "2a", 0.524, 0.0548, 0.4678], ["H", "2a", 0.4838, 0.4435, 0.9146], ["O", "2a", 0.0341, 0.3918, 0.8926], ["O", "2a", 0.3179, 0.6727, 0.034], ["N", "2a", 0.3805, 0.5348, 0.2151], ["N", "2a", 0.4175, 0.0246, 0.8803], ["S", "2a", 0.2953, 0.6837, 0.7658]], "relaxed_in": "r²SCAN+rVV10", "starting_structure": "a measured one from the Crystallography Open Database"}, "ground_state": {"method": "r²SCAN+rVV10", "program": "our DFT code", "energy_above_hull_meV_per_atom": 193, "magnetic_order": "none"}, "notes_on_the_results": {"notes": ["What a shell has below the lowest energy that is counted, as in the 2s bands of N, O and F, is left out, so its count can be short. That limit may run through a band here, so the marks and centres of N 2p may depend on it."]}, "run_times": {"this_property": ["Our DFT code, r²SCAN+rVV10 single point with density of states (62 atoms, 72 k-points, 432-point k-mesh for the density of states): 4.2 min on 16 vCPUs (Intel Xeon)."]}}